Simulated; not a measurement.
{"formula": "Sr2GaAlS5", "space_group": "Cmc2_1", "property": "refractive index and optical absorption", "method": {"name": "r²SCAN by independent particles, moved to HSE06's gap, without excitons, local fields, phonons or spin–orbit coupling", "program": "dft", "known_error": "In our tests on 54 crystals with direct gaps over 1.2 eV, it missed the refractive index measured below the gap by 3% on average, while Abbe numbers were about a quarter too high, and absorption near the edge was often only half the measured."}, "notes": ["The onsets share the error of HSE06's gap. In our tests on 150 semiconductors to which it gave 1 to 4 eV, HSE06 missed the measured gap by 0.3 eV on average, and was up to about 1 eV too narrow in ionic ones.", "The remaining notes are on the crystal's structure and ground state.", "The gap in r²SCAN is typically 20 to 30% too narrow, by our tests."], "structure": {"cell": {"a": 3.729, "b": 17.856, "c": 12.011}, "sites": [["Sr", "4a", 0, 0.1155, 0], ["Sr", "4a", 0, 0.1249, 0.3768], ["Ga", "4a", 0, 0.4378, 0.232], ["Al", "4a", 0, 0.2247, 0.6558], ["S", "4a", 0, 0.045, 0.6249], ["S", "4a", 0, 0.2848, 0.0244], ["S", "4a", 0, 0.3125, 0.2875], ["S", "4a", 0, 0.3494, 0.6849], ["S", "4a", 0, 0.4955, 0.3961]], "relaxed_in": "r²SCAN", "starting_structure": "a calculated one from the Alexandria database"}, "values": {"refractive_index_at_long_wavelengths": 2.28, "electronic_permittivity": 5.18, "refractive_index_at_589_nm": 2.37, "refractive_index_at_589_nm_by_polarisation": {"along a": 2.39, "along b": 2.32, "along c": 2.39}, "birefringence_at_long_wavelengths": 0.056, "birefringence_at_589_nm": 0.071, "abbe_number": 19, "onset_of_direct_absorption_at_1_per_μm_eV": 3.44, "onset_above_band_gap_eV": 0.34, "onset_of_direct_absorption_at_10_per_μm_eV": 4.35, "direct_absorption_at_589_nm_per_μm": 0, "efficiency_of_an_ideal_solar_cell_0.5_μm_thick_by_direct_absorption_percent": 1.6}, "ground_state": {"method": "r²SCAN", "program": "dft", "energy_above_hull_meV_per_atom": 82, "magnetic_order": "none"}, "notes_on_the_results": {"notes": ["Every transition is moved up by 0.53 eV, which makes the least direct gap 3.12 eV, as in HSE06. The band gap in HSE06 is 3.10 eV, and without phonons nothing is absorbed between the two.", "The transition across r²SCAN's least direct gap, at Γ, is weak: its Kane energy 2|p|²/m is 0.01 eV, as a mean over polarisations (0.04 along a, 0.00 along b and 0.00 along c). The first transition at that point whose mean Kane energy is 1 eV or more lies 0.46 eV higher.", "Direct absorption that is under 1 per μm, but can still matter in a thick piece, begins at the least direct gap of 3.12 eV.", "Some polarisation reaches 1 per μm at 3.41 eV, and at 3.57 eV all of them do, a spread of 0.16 eV. By axis, it is first reached at 3.41 eV along a, 3.57 eV along b and 3.44 eV along c.", "Up to 10 eV, the mean ε₂, smoothed by 0.1 eV, has a peak of 10 at 7.7 eV.", "Sunlight (AM1.5G) offers 1.4 mA/cm² above the band gap of 3.10 eV, of which a film 500 nm thick on a mirror, with no reflection at its front, absorbs 0.6. With only the radiative loss of a perfect absorber with that gap, a film's efficiency would be 1.6%."]}, "run_times": {"this_property": ["HSE06 single point with band energies (18 atoms, 24 k-points, bands at 2 k-points): 41 s on 16 vCPUs (AMD EPYC).", "r²SCAN single point with independent-particle optics, 2 runs (18 atoms, 81 k-points): 50 s (1 k-point for the optics, 55 empty bands) and 14 min (95 empty bands, k·p interpolation between the k-points) on 4 vCPUs (AMD EPYC).", "Together these used 72 vCPU-minutes."]}}